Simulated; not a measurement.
{"formula": "Mn6O7F5", "space_group": "P1", "property": "altermagnetism and spin splitting", "method": {"name": "r²SCAN+U (U = 1.7 eV on Mn)", "program": "dft", "known_error": "Its classing of a given order agreed with a second analysis for all 137 antiferromagnets in our tests, so it is as sure as the calculated order and structure."}, "notes": ["The remaining notes are on the crystal's structure and ground state.", "In our tests on oxides, the gap in r²SCAN with a U missed measured ones by 0.5 eV on average, and was about as often too wide as too narrow.", "r²SCAN+U can choose the wrong magnetic order, or give one to a crystal that really has none."], "structure": {"cell": {"a": 4.747, "b": 5.646, "c": 7.511, "alpha": 83.87, "beta": 85.52, "gamma": 81.77}, "sites": [["Mn", "1a", 0, 0, 0], ["Mn", "1a", 0.0057, 0.3449, 0.6627], ["Mn", "1a", 0.5068, 0.1806, 0.3281], ["Mn", "1a", 0.5013, 0.8424, 0.6594], ["Mn", "1a", 0.5304, 0.5279, 0.0031], ["Mn", "1a", 0.997, 0.6782, 0.3201], ["O", "1a", 0.3055, 0.1426, 0.5616], ["O", "1a", 0.3051, 0.8079, 0.8927], ["O", "1a", 0.3196, 0.4825, 0.2274], ["O", "1a", 0.702, 0.5446, 0.7631], ["O", "1a", 0.6975, 0.8806, 0.4293], ["O", "1a", 0.7158, 0.2208, 0.0979], ["O", "1a", 0.8355, 0.7445, 0.0969], ["F", "1a", 0.1854, 0.6449, 0.5458], ["F", "1a", 0.1792, 0.283, 0.8917], ["F", "1a", 0.2015, 0.9937, 0.2024], ["F", "1a", 0.8149, 0.3722, 0.4418], ["F", "1a", 0.8176, 0.037, 0.7852]], "relaxed_in": "r²SCAN+U (U = 1.7 eV on Mn)", "starting_structure": "a calculated one from the Materials Project"}, "values": {"is_altermagnet": false, "largest_spin_moment_within_a_sphere_μB": 3.34}, "ground_state": {"method": "r²SCAN+U", "program": "dft", "energy_above_hull_meV_per_atom": 28, "magnetic_order": "antiferromagnetic"}, "notes_on_the_results": {"notes": ["In the calculated order, spins are parallel out to 2.85 Å, and opposed in all of the Mn3–Mn5 pairs at 2.97 Å and in all of the Mn3–Mn4 pairs at 2.97 Å. An element's sites are numbered as they come in the structure. The real crystal's pattern can be another.", "It isn't an altermagnet, since a translation takes one spin's atoms to the other's, which makes the two spins' bands the same at every k-point. None of the orders that were searched is one."]}}